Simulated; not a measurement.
{"material": "amorphous Ge₃₁Sb₁₁Te₅₈", "nominal_atomic_percent": {"Ge": 31.0, "Sb": 11.0, "Te": 58.0}, "how_its_cells_were_made": "A learned potential (a NEP) cooled 6 melts of about 100 atoms (starting temperature 1200 K) at 0.7 to 2.1 K/ps, under 0.3 GPa, and another, PET-MAD, annealed them. VASP, in r²SCAN+rVV10 without spin, then relaxed each glass's atoms and volume at 0 K. The melts were cooled under a load, which was chosen to bring six trial glasses near their measured densities. So fast a quench leaves more disorder than a real glass has, and the composition may really crystallise or unmix.", "cells": 6, "density": {"method": "The volume that VASP's r²SCAN+rVV10 gave after the learned potential's quench.", "known_error": "It was about 4% under the measured density in 32 chalcogenide glasses and films.", "g_per_cm3": 5.65}, "thermal_conductivity": {"method": "Calculated by the harmonic theory of Allen and Feldman, in r²SCAN+rVV10 without spin, by our plane-wave PAW DFT code. That relaxed each cell's atoms again at its volume, to 0.003 eV/Å, and found its force constants by perturbation theory, at 300 eV and Γ. They were interpolated to 4×4×4 wavevectors. The long-ranged forces of the Born charges are left out in every cell, where the filled and empty levels at that k-point, which may be a defect's, lie within 0.5 eV, and the levels there are smeared by 0.05 eV. A mode's diffusivity sums its couplings to the others by the heat flux, and we gave that sum's delta function a Gaussian's standard deviation of 0.28 to 0.31 meV, which is four spacings of the lower half of the modes. The modes have Bose–Einstein statistics, and the structure is frozen at every temperature. Anharmonicity, the long free paths of sound waves, any electrons' heat and a film's interfaces are left out.", "known_error": "It usually reads low, and it failed its check on changes. For about 35 chalcogenide glasses and films at room temperature, it gave a median of about 0.75 of the measured value, and 0.6 to 1.15 for eight in ten. Most bulk selenides read about 0.7, as did Ge₂Sb₂Te₅, the best-measured film, while one laboratory's films and two Te-rich glasses mostly read high. It followed the changes among bulk Ge–Ga–Se glasses, but among like tellurides it did worse than assuming none. Other temperatures are unchecked, and many such glasses soften or crystallise below 600 K.", "numerical_tests": "In tests on about ten chalcogenide cells, another k-point moved the value at 300 K by up to 4%, and the recommended 500 eV by about 1% at most. Leaving out the Born charges' forces lowered it by 2 to 6%. VASP's force constants, with our own sum, gave 7% more in one cell. Twice the atoms moved GeSe₂'s by −1 ± 3%.", "cautions": ["Some of these results are doubtful; see the notes after them."], "at_300_k_w_per_m_k": 0.163, "its_standard_error_over_the_cells": 0.003, "by_cell_at_300_k_w_per_m_k": {"1": 0.172, "2": 0.157, "3": 0.165, "4": 0.153, "5": 0.161, "6": 0.169}, "thermal_diffusivity_at_300_k_mm2_per_s": 0.131, "by_temperature_w_per_m_k": {"100 K": 0.152, "150 K": 0.159, "200 K": 0.161, "250 K": 0.162, "300 K": 0.163, "400 K": 0.163, "500 K": 0.164, "600 K": 0.164}, "notes_on_the_results": {"cautions": ["In cells 1, 4 and 6, some interpolated modes away from Γ are imaginary, and are left out."]}}, "minimum_thermal_conductivity": {"method": "Cahill and Pohl's formula, for comparison, with the speeds of sound from Voigt's averages of VASP's r²SCAN+rVV10 elastic constants. For those a learned potential proposed how the ions follow a strain.", "known_error": "It reads high. For about 35 chalcogenides, the value at 300 K was a median 1.3 times the measured one, and 1.1 to 2.1 for eight in ten. Such cells' Young's moduli average about 14% under the measured ones, so the speeds are probably a little low.", "longitudinal_and_transverse_speeds_km_per_s": [2.43, 1.31], "at_300_k_w_per_m_k": 0.27, "at_high_temperature_w_per_m_k": 0.28}, "thermodynamics": {"method": "Our harmonic sums over the same r²SCAN+rVV10 modes of our DFT code, at constant volume.", "known_error": "They weren't checked against measurements. They leave out anharmonicity, expansion, the glass transition and the configurational entropy.", "heat_capacity_j_per_g_k": {"100 K": 0.184, "150 K": 0.205, "200 K": 0.214, "250 K": 0.218, "300 K": 0.221, "400 K": 0.223, "500 K": 0.225, "600 K": 0.225}, "vibrational_entropy_at_300_k_j_per_k_and_mole_of_atoms": 47.4, "zero_point_energy_mev_per_atom": 19.3}, "vibrations": {"method": "Our sums over the same harmonic r²SCAN+rVV10 modes and Allen–Feldman diffusivities of our DFT code, with the cells pooled. A participation ratio is 1 where all atoms share a mode's energy equally.", "known_error": "They weren't checked against measurements. In four cells of various glasses, VASP's wavenumbers agreed within about 5 cm⁻¹ (root mean square). So small a cell describes the lowest band poorly, and overstates a localised mode's participation ratio.", "columns": ["per cent of the modes", "their mean diffusivity in mm²/s", "per cent of the conductivity at 300 K", "their mean participation ratio at Γ"], "by_wavenumber_per_cm": {"0 to 20": [2.5, 0.602, 11.8, 0.37], "20 to 40": [10.8, 0.306, 26.0, 0.48], "40 to 60": [15.6, 0.209, 25.5, 0.5], "60 to 80": [15.4, 0.145, 17.4, 0.47], "80 to 100": [10.7, 0.093, 7.7, 0.34], "100 to 120": [7.3, 0.053, 3.0, 0.2], "120 to 140": [8.3, 0.054, 3.4, 0.23], "140 to 160": [8.8, 0.042, 2.8, 0.2], "160 to 180": [8.0, 0.029, 1.7, 0.15], "180 to 200": [4.7, 0.012, 0.4, 0.07], "200 to 220": [4.3, 0.007, 0.2, 0.05], "220 to 240": [2.7, 0.005, 0.1, 0.04], "240 to 260": [0.8, 0.002, 0.0, 0.03], "260 to 280": [0.1, 0.0, 0.0, 0.04], "280 to 300": [0.1, 0.0, 0.0, 0.03]}}, "notes_on_the_results": {"remarks": ["4 of the 6 melts showed Bragg peaks at first, and ended amorphous only when cooled again, faster."]}, "run_times": ["r²SCAN+rVV10 relaxation, perturbation theory and Allen–Feldman sums in our DFT code, 6 runs (96 to 104 atoms): 849 to 3,351 s each on 16 vCPUs (AMD EPYC)."]}